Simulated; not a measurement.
{"formula": "Sr2YAgCu2O7", "space_group": "Ima2", "property": "magnetic ground state among collinear orders", "method": {"name": "r²SCAN+U (U = 3 eV on Cu)", "program": "dft", "known_error": "It can choose the wrong order, or give one to a crystal that really has none, and on three antiferromagnets of divalent Cu in our tests, r²SCAN with a U made the strongest coupling 1.3 to 1.9 times the measured one. Its competing phases and elements may have used any of our builds. Put on one zero, their energies agreed within 0.13 meV per atom in nine of ten, but about one magnetic run in fifty ended in another state."}, "notes": ["The moments are spins alone, and a site's is that within a sphere whose radius is about 0.4 of its atom's shortest bond."], "caution": "Some of these results are doubtful; see the notes after them.", "structure": {"cell": {"a": 23.694, "b": 5.353, "c": 5.365}, "sites": [["Ag", "4b", 0.25, 0.0224, 0], ["Sr", "8c", 0.1492, 0.5004, 0.018], ["Y", "4a", 0, 0, 0.5132], ["Cu", "8c", 0.0719, 0.0004, 0.0139], ["O", "4b", 0.25, 0.0367, 0.5937], ["O", "8c", 0.0603, 0.2499, 0.7635], ["O", "8c", 0.0613, 0.7497, 0.2633], ["O", "8c", 0.1649, 0.0053, 0.0151]], "relaxed_in": "r²SCAN+U (U = 3 eV on Cu)", "starting_structure": "a calculated one from the Alexandria database"}, "values": {"magnetic_order": "antiferromagnetic", "kind_of_order_is_decided_in_this_method": true, "net_moment_μB_per_formula_unit": 0.0, "site_moments_μB": {"Cu": [0.56, -0.56]}, "list_of_orders": [{"order": "the ground state's order (spins opposed in all of the Cu–Cu pairs at 3.41 Å, all at 3.79 Å and none at 8.44 Å)", "energy_meV_per_magnetic_atom": -110}, {"order": "spins opposed in none of the Cu–Cu pairs at 3.41 Å, all at 3.79 Å and all at 8.44 Å", "energy_meV_per_magnetic_atom": -108}, {"order": "spins opposed in half of the Cu–Cu pairs at 3.41 Å, half at 3.79 Å and none at 8.44 Å", "energy_meV_per_magnetic_atom": -68}, {"order": "spins opposed in all of the Cu–Cu pairs at 3.41 Å, none at 3.79 Å and all at 8.44 Å", "energy_meV_per_magnetic_atom": -3.3}, {"order": "parallel spins", "energy_meV_per_magnetic_atom": 0}]}, "ground_state": {"method": "r²SCAN+U", "program": "dft", "energy_above_hull_meV_per_atom": 66}, "notes_on_the_results": {"notes": ["By their coarse meshes of k-points, the list's energies can be several meV off.", "Spins are opposed in all of the Cu–Cu pairs at 3.41 Å and in all at 3.79 Å. The pairs that O bridges at over 140° are Cu–O–Cu at 3.79 Å (163 to 165°), all opposed.", "This is the lowest state found from 24 collinear starts. The list's distances and energies, per Cu, are from rougher runs with fewer k-points, on one structure close to the final one. With the two compared states relaxed and with the full k-points, this state lies 86 meV per Cu below parallel spins. The list leaves out further states, from −0.4 up.", "The electrons with a U may settle in several states, and this is the lowest that a search found in this cell.", "The crystal comes out as a metal with its U, which suits insulators: a U favours moments, and an order of charges or orbitals that would open a gap can be missed."]}}